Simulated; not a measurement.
{"formula": "GaSe", "space_group": "P6_3/mmc", "property": "core-level shift in X-ray photoemission", "of": {"line": "Se 3d", "reference": "2H-NbSe₂, in space group 194"}, "method": {"name": "r²SCAN without spin–orbit coupling, with a core electron taken out of one atom in a supercell of 72 atoms, and the valence electrons relaxed (ΔSCF). Our own script subtracts the reference crystal's result", "program": "VASP 6.6.1, with our DFT code and pydefect 0.10.1 for a charged supercell's images", "known_error": "In our tests on 31 lines of mostly covalent crystals with a gap and no oxygen or halogen, it missed the measured shifts by 0.3 eV on average, usually too high, and by about 0.9 in diamond, AlN and ZnS, while in ionic oxides most shifts were about 1 eV too high."}, "notes": ["The hole leaves the supercell charged. The screening part includes a correction of +0.22 eV for its periodic images, with the electrons' permittivity of 5.6 to 7.4 that our DFT code gives in r²SCAN.", "Counted from the valence band's top, as the known error's measurements of such crystals are too, a shift tells as much of that top as of the atom's charge. Counted from the Fermi level, as most spectra are, the line would lie higher by up to that top's real distance from the conduction band. The top is r²SCAN's, whose error differs between kinds of state, so a small shift between two crystals with unlike tops may be the functional's.", "A positive shift is a higher binding energy than the reference's. The initial-state part is from the level's depth in the ground state, and the screening part is positive where the hole is screened less well than in the reference. Satellites, vibrations and surfaces are left out.", "The level's depth is from the crystal's own cell, and the screening part from two runs of the supercell with the same settings, with the hole and without. There the hole's atom is a species of its own, and the others may have softer PAW files.", "The reference was calculated at its measured structure.", "The remaining notes are on the crystal's structure and ground state.", "The gap in r²SCAN+rVV10 is typically 20 to 30% too narrow, by our tests."], "values": {"binding_energy_from_the_valence_band_top_eV": 54.26, "binding_energy_shift_eV": 1.16, "initial_state_part_eV": 0.5, "screening_part_eV": 0.67, "counted_from": "the valence band's top", "reference_counted_from": "the Fermi level"}, "structure": {"cell": {"a": 3.754, "c": 16.115}, "sites": [["Ga", "4f", "1/3", "2/3", 0.1745], ["Se", "4f", "1/3", "2/3", 0.6027]], "relaxed_in": "r²SCAN+rVV10", "starting_structure": "a measured one from the Crystallography Open Database"}, "ground_state": {"method": "r²SCAN+rVV10", "program": "our DFT code", "energy_above_hull_meV_per_atom": 0, "magnetic_order": "none"}, "run_times": {"this_property": ["Our DFT code, r²SCAN DFPT permittivity and Born charges with their ground state (8 atoms, 128 k-points, 432-point k-mesh for the density and further k-points of its own for the field's response): 35 s on 16 vCPUs (AMD EPYC).", "pydefect, image-charge correction: 2 s on 4 vCPUs (AMD EPYC).", "Its runs, timed or not, include those on its reference."]}}